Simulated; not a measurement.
{"formula": "Y4Zr3O12", "space_group": "P-1", "property": "point defect", "of": {"defect": "interstitial Y"}, "method": {"name": "r²SCAN supercell at one k-point, searched from several starting structures in PBEsol, corrected for its size, and set against HSE06's band edges", "program": "VASP 6.6.1, with our DFT code for the band edges and the permittivity, and pydefect 0.10.1 for the correction", "known_error": "This sort of defect wasn't checked systematically, but donors' levels deeper than 0.1 eV were 0.4 eV from measured ones on average, and anion vacancies' 0.6 eV; formation energies were 0.5 eV off for Schottky and Frenkel pairs, nearly all in halides, and a like calculation of neutral oxygen vacancies was 0.8 eV off."}, "notes": ["Charges from +3 to −1 were calculated, in a supercell of 76 atoms whose images lie 9.7 Å apart. There, at one mean-value k-point, away from Γ, VASP relaxed 13 defect structures with PBEsol, and then, with r²SCAN, the best at each charge that the defect held. A relaxation stops, often at its first step in the second functional, once it is predicted to gain under 4 meV more in the first or 8 meV in the second, and that gain is counted. One that runs out of steps may have up to 50 meV left. The size correction (after Kumagai and Oba) uses a static permittivity of 17 to 22 by axis.", "The remaining notes are on the crystal's structure and ground state.", "The gap in r²SCAN is typically 20 to 30% too narrow, by our tests."], "caution": "Some of these results are doubtful; see the notes after them.", "structure": {"cell": {"a": 6.318, "b": 6.37, "c": 6.552, "alpha": 99.88, "beta": 98.48, "gamma": 99.61}, "sites": [["Y", "2i", 0.3027, 0.1345, 0.6097], ["Y", "2i", 0.3871, 0.6996, 0.8659], ["Zr", "1a", 0, 0, 0], ["Zr", "2i", 0.1518, 0.6025, 0.3301], ["O", "2i", 0.0224, 0.6788, 0.8823], ["O", "2i", 0.0787, 0.9126, 0.3046], ["O", "2i", 0.1716, 0.4303, 0.5746], ["O", "2i", 0.3138, 0.0662, 0.9406], ["O", "2i", 0.4114, 0.8115, 0.5657], ["O", "2i", 0.4137, 0.5837, 0.1795]], "relaxed_in": "r²SCAN", "starting_structure": "a calculated one from the Materials Project"}, "values": {"host_band_gap_eV": 5.83, "stable_charges": [3, 2, 1], "further_charges_may_be_stable": true, "transition_levels": [{"charges": "+3/+2", "above_valence_band_eV": 4.21, "below_conduction_band_eV": 1.62}, {"charges": "+2/+1", "above_valence_band_eV": 4.41, "below_conduction_band_eV": 1.42}], "formation_energy_with_fermi_level_at_valence_band_top_eV": {"+3": -7.95, "+2": -3.74, "+1": 0.67}, "formation_energy_with_fermi_level_in_mid_gap_eV": 0.79, "growth_for_these_energies": {"favours_the_defect": "most", "chemical_potentials_from_elements_at_0_K_eV": {"Y": -1.23}, "in_equilibrium_with": ["solid Y₂O₃ from the Materials Project", "solid ZrO (structure by analogy)"]}, "opposite_growth": {"chemical_potentials_from_elements_at_0_K_eV": {"Y": -8.13}, "in_equilibrium_with": ["O₂ gas at 1000 K and 1 bar", "solid Y₂Zr₄O₁₁ from our own calculations"], "adds_to_formation_energy_eV": 6.9}, "unpaired_electrons": {"+3": 0, "+2": 1, "+1": 0}, "capture_of_a_carrier": {"charge_before": 2, "captures": "hole", "zero_phonon_line_eV": 4.21, "relaxation_energy_eV": 0.77, "mean_phonon_energy_meV": 60, "huang_rhys_factor": 12.9, "classical_barrier_to_nonradiative_capture_eV": 3.82, "emission_peak_if_radiative_eV": 3.44, "emission_width_at_300_K_eV": 0.56}}, "ground_state": {"method": "r²SCAN", "program": "our DFT code", "energy_above_hull_meV_per_atom": 0, "magnetic_order": "none"}, "notes_on_the_results": {"notes": ["Aligned by the mean electrostatic potential, HSE06's valence-band top lies 0.75 eV below r²SCAN's, and its conduction-band bottom 0.37 eV above r²SCAN's, whose gap is 4.70 eV with the supercell's settings. Unless it is said below, a deep level stays put while those edges move, so its depth changes by that edge's shift.", "At a charge of +3, it has 6 O at 2.15 to 2.20 Å. At a charge of +2, with one unpaired electron and 79% of the atoms' spin on two Zr and one Y, it has 6 O at 2.15 to 2.22 Å. At a charge of +1, it has 6 O at 2.16 to 2.25 Å. At a charge of −1, it has 6 O at 2.18 to 2.38 Å, and one Zr atom has moved 0.8 Å away from it.", "From its element at 0 K, whatever else that would form, it costs 1.23 eV less.", "At a charge of +2 the defect can capture a hole from the valence-band top, which frees 4.21 eV. The atoms then move, by 3.7 amu^½ Å in mass-weighted distance, and give 0.77 eV to phonons, so the emission peaks at 3.44 eV. Of that relaxation, 0.26 eV is the correction for the cell's size, mostly for the ions' polarisation beyond it. The motion and its forces are only those within the cell. By the forces that set off that motion, the phonons' mean energy is 60 meV, and so the Huang–Rhys factor is 13. That makes the band 0.51 eV wide at half its height in the cold, and 0.56 eV at 300 K. The two states' parabolas cross 3.8 eV up, which is the classical barrier to capture without light. Any error in HSE06's gap passes into these energies. Stiff modes rule the phonons' mean energy, so the Huang–Rhys factor is a lower bound. The hole is taken from its band's edge, though by this method it first traps itself in this crystal, by 0.74 eV, which would lower the zero-phonon line by as much. In our tests in GaN, this method's emission peaks were 0.15 to 0.9 eV too low.", "At a charge of −1, but for the move of the conduction-band bottom to HSE06's, electrons are bound hardly more deeply than in the perfect crystal, if at all, and may lie on the host. So that charge isn't counted. Whether a charge more negative than +1 is stable isn't known, since that turns on an energy that this method can't give.", "These numbers aren't settled, and are only for information. With the Fermi level at the valence-band top, the formation energy came out at 5.86 eV at a charge of 0 and 10.80 eV at −1. Counted from the valence-band top, the runs put the level (+1/−1) at 5.06 eV.", "O₂ is taken as no richer than at 1000 K and 1 bar, and all else is at 0 K. With the Fermi level less than 2.65 eV above the valence-band top its energy is below zero, so it would form until it had pushed the Fermi level back.", "The charge +2 is stable by only 0.10 eV, which is within this method's error, so it may not be stable at all. Each charge's spin was chosen at a k-point that splits degenerate levels, and in PBEsol unless another came close there, so a higher one may be the true one. Only its likeliest places were calculated, so a lower one may have been missed. Only the nearest neighbours are listed, so longer bonds may be left out. Where Y has a partly filled d shell, its levels are less sure, since r²SCAN misplaces such a shell. HSE06 often makes so wide a gap too narrow, by a few tenths of an eV or, in the widest, by over 2 eV, so levels may lie further from one edge or both than is given, and one just inside the true gap may be missed. The edges' error also passes into the formation energies of charged states, and of those with a shallow or localised carrier."]}, "run_times": {"this_property": ["Our DFT code, r²SCAN single point (19 atoms, 48 k-points): 14 s on 4 vCPUs (Intel Xeon).", "Our DFT code, HSE06 single point with band energies (19 atoms, 3×3×3 k-mesh, bands at 8 k-points): 1.9 min on 16 vCPUs (Intel Xeon).", "Our DFT code, r²SCAN single point with band energies (19 atoms, 100 k-points, bands at 4 k-points): 33 s on 4 vCPUs (Intel Xeon Platinum 8488C).", "Our DFT code, r²SCAN DFPT Γ-point phonons, permittivity and Born charges with their ground state (19 atoms, 48 k-points, further k-points of its own for the field's response): 32 s on 16 vCPUs (AMD EPYC).", "pydefect, finite-size charge corrections, 17 runs: 2 to 3 s each on 4 vCPUs (AMD EPYC), summing to 46 s.", "Its runs, timed or not, include those on the perfect crystal, and any on an element, but not those behind its hull of competing phases."]}}